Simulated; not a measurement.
{"formula": "LiZnP", "space_group": "F-43m", "property": "lattice thermal conductivity", "of": {"temperature_K": 600}, "method": {"name": "the phonons' Boltzmann equation with three-phonon, four-phonon and isotope scattering, and wave-like tunnelling between branches, on forces from r²SCAN", "program": "The DFT code, phono3py 4.13 and FourPhonon 1.3, with our own scripts for the force constants", "known_error": "In our tests near 300 K, some in PBEsol, crystals that were too anharmonic for this method or had imaginary modes came out at 0.3 to 4 times the measured value."}, "notes": ["Wavevectors q are in the reciprocal axes of the conventional cell.", "The remaining notes are on the crystal's structure and ground state.", "The gap in r²SCAN is typically 20 to 30% too narrow, by our tests."], "caution": "Some of these results are doubtful; see the notes after them.", "structure": {"cell": {"a": 5.705}, "sites": [["Li", "4a", 0, 0, 0], ["Zn", "4b", 0.5, 0.5, 0.5], ["P", "4c", 0.25, 0.25, 0.25]], "relaxed_in": "r²SCAN", "starting_structure": "a measured one from the Crystallography Open Database"}, "values": {"conductivity_W_per_m_K": null}, "ground_state": {"method": "r²SCAN", "program": "dft", "energy_above_hull_meV_per_atom": 0, "magnetic_order": "none"}, "notes_on_the_results": {"notes": ["The conductivity isn't settled, since in displacements as large as thermal motion's at 600 K the cubic forces are 31.6% of the harmonic ones, and we trust force constants of the lattice at rest only up to 30%. Its phonons' widths are on average 6.9% of their frequencies. The fitted force constants give no imaginary phonon.", "The solution itself came to 4.12 W/(m K), as a mean over directions. That and the figures below may be far off, and count as no values. In our tests, crystals that were too anharmonic mostly came out at 0.4 to 0.9 times their measured conductivities, but CuI at 4 times. The force constants were fitted to the forces in 78 randomly displaced supercells, with Born charges found by perturbation theory with r²SCAN.", "The heat capacity is 2.58 MJ/(m³ K). In displacements as large as classical thermal motion's, the cubic forces are 32% of the harmonic ones. The strongest bonds set that figure, which says little of a loosely held atom. Over all the modes, most of which carry little heat, the phonons' widths are on average 6.9% of their frequencies. Four-phonon collisions make 13% of the scattering of those that carry the heat.", "Half of the heat is carried by phonons below 59 cm⁻¹, and nine tenths below 101, in a spectrum that reaches 426 and whose widest gap runs from 164 to 226. Half is carried by free paths of over 58 nm, in modes that hold 0.38% of the heat capacity. Half is carried by phonons that are faster than 3.6 km/s, and half by those that live longer than 16 ps. These medians follow whichever modes still carry the heat, so more scattering can raise them.", "By frequency, 25% of the heat is carried below 40 cm⁻¹, and from there, in steps of 20 cm⁻¹, the shares are 25, 25, 12, 7 and 2%, with 4% above 140. By branch, counted from the lowest at each wavevector, the first 6 carry 32, 30, 36, 0, 0 and 2%, and the other 3 together 0%.", "These are the 8 modes with the largest shares of the heat on this mesh of 4,913 wavevectors, each with its number of equivalent wavevectors, its frequency, speed and lifetime, and their joint share: branch 3 at q = (3/17, 1/17, 1/17), ×24, 68 cm⁻¹, 5.5 km/s, 17 ps, 7.5%; branch 3 at q = (2/17, 0, 0), ×6, 41 cm⁻¹, 5.9 km/s, 40 ps, 6.6%; branch 3 at q = (1/17, 1/17, 1/17), ×8, 37 cm⁻¹, 6.2 km/s, 24 ps, 6.1%; branch 1 at q = (1/17, 1/17, 1/17), ×8, 23 cm⁻¹, 3.7 km/s, 67 ps, 6.1%; branch 2 at q = (1/17, 1/17, 1/17), ×8, 23 cm⁻¹, 3.7 km/s, 67 ps, 6.1%; branch 3 at q = (2/17, 2/17, 0), ×12, 59 cm⁻¹, 5.7 km/s, 15 ps, 3.6%; branch 1 at q = (2/17, 2/17, 0), ×12, 36 cm⁻¹, 3.5 km/s, 35 ps, 3.4%; branch 2 at q = (3/17, 1/17, 1/17), ×24, 43 cm⁻¹, 3.6 km/s, 16 ps, 3.0%. The modes nearest Γ also stand for the longer waves that the mesh misses, so their shares, and those of the lowest frequencies, depend on the mesh.", "It would be 14% higher without four-phonon scattering, 1% higher with one isotope of each element, and 1% lower by relaxation times, which treat every collision as resisting the flow. Tunnelling between modes gives 4% of it, or 0.18 W/(m K), which is left out of the shares of the heat above. Our own correction for the longest sound waves, which phono3py's mesh samples poorly, gives 14% of the conductivity. In grains of 100 nm, whose walls scatter every phonon, it is 2.54 W/(m K), or 62% as much. That includes 0.18 W/(m K) of tunnelling, which was calculated again with the walls' scattering added to the modes' widths. Of the heat in those grains, tunnelling aside, half is carried below 69 cm⁻¹ and nine tenths below 114, and the lowest three branches carry 96%. Tunnelling isn't calculated again for the mean values without four-phonon scattering and with one isotope of each element, but is held at 0.18 W/(m K).", "By the fitted force constants, the lowest optical mode at Γ is 233 cm⁻¹, with 56% of its kinetic energy on P and 37% on Zn; and the lowest mode of the waves that double the cell, at L, is 98 cm⁻¹, moving the atoms mostly across the wavevector, with 77% of its kinetic energy on Zn and 20% on P. A mode can be low because its atoms are heavy, so these shares needn't show which atom is held most loosely.", "At 600 K its phonons are strongly damped. Heat then also shifts their frequencies, which is left out, and can change the value by a third or more.", "A separate calculation of its harmonic spectrum, by frozen waves, found no imaginary mode at its own wavevectors.", "The remaining notes are on the crystal's structure and ground state.", "Learned potentials relaxed some other structures of this formula and put them higher, and DFT didn't calculate them, so one may still be lower."]}, "run_times": {"this_property": ["Drawing of randomly displaced supercells: 1 s on 4 vCPUs (AMD EPYC).", "r²SCAN single point, 78 runs: from 6 s (21 atoms, 16 k-points) to 16 s (30 atoms, 18 k-points) on 4 vCPUs (AMD EPYC), summing to 14 min.", "r²SCAN single point, 4 runs (30 atoms): from 6 s (36 k-points) to 11 s (48 k-points) on 16 vCPUs (AMD EPYC), summing to 37 s.", "r²SCAN DFPT permittivity and Born charges with their ground state (3 atoms, 7×7×7 k-mesh, further k-points of its own for the field's response): 5 s on 4 vCPUs (AMD EPYC).", "phono3py and FourPhonon, phonon Boltzmann transport with three-phonon scattering and randomly sampled four-phonon processes, after a fit of force constants to given forces (3 atoms, 4,913 three-phonon q-points): 75 s on 16 vCPUs (AMD EPYC).", "Together these used 84 vCPU-minutes."]}}